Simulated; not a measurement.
{"property": "migration barrier of a dopant or an impurity", "host": "GaP", "host_structure": "zinc-blende", "guest": "Zn", "defect": "interstitial Zn", "charge": 2, "unpaired_electrons": 0, "choice_of_charge": "A rough first look in r²SCAN tried the charges +2 and 0. This one was taken as the lowest of those over part of the gap. It needn't be the stable one at a given Fermi level.", "definition": "The highest point of the lowest path that was found on which the guest can travel without end in at least one direction, counted from the defect's lowest form (a form is a relaxed local minimum), at a fixed charge and spin. As for diffusion in equilibrium, the path needn't pass through that form, though a guest that starts there has to get out of it first. The guest may take a host atom's site while that atom stays beside it (within 3.3 Å for the lowest form, unless the path has a lower one, and about 4.7 Å on the way, or 0.3 Å more in the larger cell). It leaves out the energy to form the defect, and any trapping at others.", "method": "Plane-wave PAW DFT in our DFT code, on the host's r²SCAN lattice, with the supercell fixed and all atoms free. Forms were relaxed from many starts and joined by climbing-image elastic bands, in r²SCAN at 420 eV, in 64 sites with 2×2×2 k-points. The search then went on from its low forms and hops in 216 sites with one mean-value k-point. In all it took 40 relaxations and 13 bands in r²SCAN. r²SCAN's barrier is from single points on the deciding structures, at 520 eV with 2×2×2 k-points. HSE06's adds to each of those the change from r²SCAN to HSE06 in the 64-site cell, where both relaxed the forms and the bands. HSE06 had no search of its own. The barrier has no spin polarisation. Single points at 420 eV, with the searches' k-points, then tested the lowest form and the highest saddle against r²SCAN's triplet and, if that lay under 2.5 eV above, against a start with opposite spins. Warnings about magnetism can come from those. A charged cell has a uniform background, and no correction, which would nearly cancel in a barrier. There is no zero-point, thermal, spin–orbit or added dispersion term.", "known_errors": "Against measured barriers of interstitials, r²SCAN missed 13 in covalent semiconductors, mostly silicon, by 0.11 eV on average (at worst 0.75 too low); 5 of H, Li and He in TiO₂, SnO₂ and In₂O₃ by 0.42 eV on average (at worst 1.15 too low); and 10 loosely measured ones, most in nitrides, by 0.43 eV on average (at worst 1.15 too low). HSE06 did about as well. None was of a halogen or in HfO₂, ZrO₂ or Al₂O₃, and a measured barrier can include trapping or be along a harder direction. The search can miss a lower form or path. A second one, with other random starts and twice the effort, moved 3 of 97 barriers by over 0.1 eV. VASP, on the same structures, came within 0.02 eV of 18 r²SCAN barriers of closed-shell defects in hosts with a gap, on average, and 0.11 at worst.", "migration_barrier_eV": {"r2SCAN": 0.63, "HSE06": 0.66}, "r2SCAN_barrier_is_for_travel": "in all three dimensions", "directions": {"about": "These are r²SCAN's as relaxed, and those by extent count from form A. Directions and planes are in the conventional cell, and stand for their equivalents, which together may span more dimensions than one path does. All but the lowest had a lighter search, and so are upper bounds.", "r2SCAN_barriers_by_extent_of_travel_eV": {"in all three dimensions": 0.63}}, "path": {"about": "Structures and energies here are r²SCAN's as relaxed, before the final single points, and energies count from form A. A letter stands for all of a form's copies by symmetry, and a hop may be taken either way. Up to five of the lowest forms are listed, with those on the path. Other atoms than those named may lie well off their sites.", "forms": {"A": {"r2SCAN_energy_eV": 0.0, "is": "Zn between the sites. Nearest to the guest are 4 P at 2.40 Å and 6 Ga at 2.84 to 2.85 Å."}, "B": {"r2SCAN_energy_eV": 0.58, "is": "Zn between the sites. Nearest to the guest are 4 Ga at 2.54 to 2.55 Å and 6 P at 2.71 to 2.74 Å."}}, "hops": [{"hop": 1, "between": ["A", "B"], "largest_moves": "Zn by 2.4 Å", "r2SCAN_energies_along_it_eV": [0.0, 0.13, 0.39, 0.56, 0.63, 0.6, 0.58], "is_the_highest": true}], "a_sequence_of_hops_that_repeats": [1, 1], "at_the_highest_saddle": "Nearest to the guest are 3 P at 2.45 Å, 3 Ga at 2.49 Å and 1 Ga at 2.98 Å."}, "r2SCAN_as_relaxed_by_sites_in_the_supercell_eV": {"64": 0.61, "216": 0.63, "64, for the larger cell's form and saddle": 0.61}, "structures": {"about": "The cells are the host's r²SCAN ones. The atoms are those within 4.5 Å of the guest, in Å from it, as r²SCAN relaxed them. The saddle needn't lie beside the lowest form.", "space_group": "F-43m (216)", "conventional_cell_ang": [[5.451, 0.0, 0.0], [0.0, 5.451, 0.0], [0.0, 0.0, 5.451]], "supercell_ang": [[0.0, -16.353, 0.0], [-16.353, 0.0, 0.0], [0.0, 0.0, -16.353]], "lowest_form": ["Zn 0.00 0.00 0.00", "P 1.38 -1.39 -1.38", "P -1.38 1.39 -1.38", "P -1.38 -1.38 1.39", "P 1.38 1.39 1.39", "Ga 0.00 0.00 -2.84", "Ga 0.00 2.84 0.00", "Ga 0.00 -2.84 0.01", "Ga -2.84 0.00 0.00", "Ga 2.85 0.00 0.01", "Ga 0.00 0.00 2.85"], "highest_saddle": ["Zn 0.00 0.00 0.00", "P 0.36 2.40 0.36", "P -2.40 -0.36 0.36", "P 0.36 -0.36 -2.40", "Ga -1.11 1.11 1.93", "Ga 1.93 1.11 -1.11", "Ga -1.11 -1.93 -1.11", "Ga 1.72 -1.72 1.72", "P 0.34 -0.34 3.10", "P 3.10 -0.34 0.34", "P 0.34 -3.10 0.34", "Ga -1.04 3.75 -1.04", "Ga -3.75 1.04 -1.04", "Ga -1.04 1.04 -3.76", "P -2.38 2.38 -2.39"]}, "warnings_in_any_run_including_those_set_aside": {"cutoff_below_recommended": "The cutoff of 420 eV is below the recommended 500 eV.", "neb_end_point": "The first end point is at least 0.556 eV higher than another geometry on the same side of the energy maximum, so the barrier from this end point is underestimated.", "lost_moment": "An atom or the cell lost its initial magnetic moment."}, "run_times": ["a first look at one charge, with several r²SCAN relaxations side by side, in our DFT code (65 atoms): 355 s on 16 vCPUs (AMD EPYC).", "a stretch of the search, which is many r²SCAN relaxations and elastic bands, in our DFT code, 2 runs (65 to 217 atoms): 2,453 to 2,653 s each on 16 vCPUs (AMD EPYC).", "r²SCAN single point, in our DFT code, 2 runs (65 atoms): 46 to 49 s each on 16 vCPUs (AMD EPYC).", "r²SCAN single point, at the higher cutoff and on the finer mesh, in our DFT code, 2 runs (217 atoms): 291 to 325 s each on 16 vCPUs (AMD EPYC).", "relaxations in r²SCAN and then in HSE06, in our DFT code (65 atoms): 182 s on 16 vCPUs (AMD EPYC).", "elastic bands in r²SCAN and then in HSE06, with their ends' relaxations, in our DFT code (65 atoms): 755 s on 16 vCPUs (AMD EPYC).", "HSE06 single point, in our DFT code (65 atoms): 130 s on 16 vCPUs (AMD EPYC).", "r²SCAN single points that test a closed shell against spin-polarised states, in our DFT code (217 atoms): 667 s on 16 vCPUs (AMD EPYC).", "r²SCAN and HSE06 single points that test a closed shell against spin-polarised states, in our DFT code, 2 runs (65 atoms): 791 to 1,055 s each on 16 vCPUs (AMD EPYC)."]}